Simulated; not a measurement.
{"formula": "LaZr2F11", "space_group": "Ibam", "property": "electronic permittivity and Born charges", "method": {"name": "HSE06 perturbation theory, with the ions held, on the structure from r²SCAN", "program": "dft", "known_error": "In our tests of HSE06 on 19 crystals without moments, the electronic permittivity was typically 2% from the measured one, and at worst 35% too low."}, "notes": ["The indices and the reflectance, at normal incidence, hold well below the gap and above the vibrations, and the polarisability is by Clausius and Mossotti's relation. A single permittivity is a mean over directions, and the single index and the reflectance follow from the mean electronic permittivity. The principal indices are listed lowest first, and the birefringence is their spread.", "Tensors have x along a and y in the plane of a and b, and a Born tensor is that of the atom at its site's listed position, with a row for each direction of the field. An element's sites are numbered in the structure's order.", "The structure's stability wasn't tested in HSE06.", "The remaining notes are on the crystal's structure and ground state.", "The gap of a halide in r²SCAN is typically 25 to 35% too narrow, by our tests."], "structure": {"cell": {"a": 7.811, "b": 10.144, "c": 11.139}, "sites": [["La", "4a", 0, 0, 0.25], ["Zr", "8j", 0.1317, 0.3195, 0], ["F", "4d", 0.5, 0, 0], ["F", "8j", 0.1306, 0.7197, 0], ["F", "16k", 0.1027, 0.1869, 0.1353], ["F", "16k", 0.2371, 0.0772, 0.3725]], "relaxed_in": "r²SCAN", "starting_structure": "a calculated one from the Materials Project"}, "values": {"electronic_permittivity": 2.23, "refractive_index": 1.49, "principal_refractive_indices": [1.475, 1.5, 1.504], "birefringence": 0.029, "reflectance_below_the_gap": 0.039, "electronic_polarisability_Å3_per_formula_unit": 15.3, "electronic_permittivity_tensor": [[2.25, 0, 0], [0, 2.26, 0], [0, 0, 2.18]], "born_charges_e": [{"site": "La", "mean": 4.29, "tensor": [[4.06, 0, 0], [0, 4.45, 0], [0, 0, 4.35]]}, {"site": "Zr", "mean": 4.94, "tensor": [[5.27, 0.23, 0], [0.21, 5.1, 0], [0, 0, 4.46]]}, {"site": "F1", "mean": -1.33, "tensor": [[-1.2, -0.95, 0], [-0.9, -2.26, 0], [0, 0, -0.52]]}, {"site": "F2", "mean": -1.27, "tensor": [[-2.4, -0.62, 0], [-0.56, -0.85, 0], [0, 0, -0.57]]}, {"site": "F3", "mean": -1.29, "tensor": [[-0.78, -0.37, 0.3], [-0.29, -1.59, 0.88], [0.23, 0.91, -1.48]]}, {"site": "F4", "mean": -1.29, "tensor": [[-1.37, -0.47, -0.73], [-0.52, -1.08, -0.57], [-0.77, -0.53, -1.43]]}]}, "ground_state": {"method": "r²SCAN", "program": "dft", "energy_above_hull_meV_per_atom": 11, "magnetic_order": "none"}, "run_times": {"this_property": ["HSE06 single point (28 atoms, 2×2×2 k-mesh): 16 s on 16 vCPUs (AMD EPYC).", "HSE06 DFPT permittivity and Born charges with their ground state (28 atoms, 2×2×2 k-mesh): 8.9 min on 16 vCPUs (AMD EPYC).", "Together these used 2.4 vCPU-hours."]}}